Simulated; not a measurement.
{"formula": "V5As3", "space_group": "I4/mcm", "property": "magnetocrystalline anisotropy and orbital moments", "method": {"name": "r²SCAN with spin–orbit coupling, in the projected form, by second variation, summed by tetrahedra, without the spins' canting", "program": "dft", "known_error": "On 20 ferromagnetic metals in our tests, given their measured structures and orders, it had the measured easy direction for 16 and the anisotropy constant within a factor of two for 10, but another order can reverse its sign. r²SCAN has no unique form for spins that can tilt. On 60 random magnets with small cells, in the DFT code but with smearing, older PAW data and coarser k-meshes, the spin–orbit part in its multicollinear form, which we trust less, differed from the projected form's by a median of 21%, and had the other sign for 6."}, "notes": ["The anisotropy is for 0 K, and includes the dipolar energy. We haven't tested the orbital moments against measurements.", "The remaining notes are on the crystal's structure and ground state.", "A real form can lie above another if it is made at high pressure or temperature. DFT can also misrank two forms, as r²SCAN puts rutile above anatase, and hcp Co above bcc.", "r²SCAN can give a metal moments that are too large, or that the real one lacks, and can choose the wrong order."], "caution": "The crystal's structure or ground state is in some doubt; see the notes after the results.", "values": {"anisotropy_constant_MJ_per_m3": 0.1, "anisotropy_energy_meV_per_magnetic_atom": 0.018, "easy_axis": "c", "direction_is_clear_of_the_k_point_error": true, "orbital_moments_μB": {"spins along c": {"V2": -0.006}, "spins along a": {"V2": -0.011}}}, "structure": {"cell": {"a": 9.513, "c": 4.906}, "sites": [["V", "4b", 0, 0.5, 0.25], ["V", "16k", 0.0801, 0.2272, 0], ["As", "4a", 0, 0, 0.25], ["As", "8h", 0.1625, 0.6625, 0]], "relaxed_in": "r²SCAN", "starting_structure": "a calculated one from the Materials Project"}, "ground_state": {"method": "r²SCAN", "program": "dft", "energy_above_hull_meV_per_atom": 99, "magnetic_order": "antiferromagnetic"}, "notes_on_the_results": {"notes": ["In the calculated order, spins are opposed in all of the V2–V2 pairs at 2.59 Å and in all at 2.89 Å. An element's sites are numbered as they come in the structure. The real crystal's pattern can be another.", "Spin–orbit coupling is added to the collinear state by second variation. In r²SCAN the spin moments within atomic spheres are V2 ±1.14 μB.", "The easy axis is c. Spins at right angles to it, along a, cost 0.0181 meV per magnetic atom more, so K = 0.105 MJ/m³, to within about 0.041 from the k-points and how they are summed.", "In meV per magnetic atom, the energy along a less that along c is made of +0.0103 from spin–orbit coupling in second variation with smearing, +0.0142 from removing the smearing and −0.0064 from the dipolar fields between the atoms (without a sample's shape). Half the change in each element's spin–orbit energy is V +0.0129, As −0.0019. That splits what two elements cause together equally between them, and would add up to the first part if second order were exact. The shares leave out what removing the smearing adds, so they are at best a rough guide to which element causes the anisotropy.", "Orbital moments are means over a site's atoms, projected on orthogonalised (Löwdin) atomic orbitals, in second variation, and positive where parallel to the atom's spin.", "The dipolar part is summed over the spin density of the run without spin–orbit coupling. It leaves out each atom's field on itself, taking an atom to be all the points that lie nearest to it. With touching spheres as the atoms, it would be −0.0056 meV per magnetic atom, in place of −0.0064.", "In its projected form, r²SCAN sees the spin density only along the direction that is being tested, so a tilt of the spins away from that direction has no exchange field. Symmetry lets the spins cant when they lie along some of these directions. The projected form leaves out the energy of that canting, which can exceed the whole anisotropy, and reverse its sign.", "The finest k-mesh has 1,536 points. The directions' energies are summed on it by tetrahedra, which have no smearing but converge more slowly with the k-mesh. The density, the spin and orbital moments and the elements' shares have a Gaussian smearing of 0.1 eV. The PAW data and the cutoff, of 429 eV, are the defaults of the DFT code.", "The remaining notes are on the crystal's structure and ground state.", "Another structure of this formula, one from the Materials Project in space group Pnma, lies 74 meV per atom below the crystal."]}, "run_times": {"this_property": ["r²SCAN single point (16 atoms, 192 k-points, spin-polarised): 54 s on 8 vCPUs (Intel Xeon).", "NumPy and SciPy, dipolar sum over the spin density: 13 s on 8 vCPUs (Intel Xeon).", "r²SCAN single point with force-theorem magnetic anisotropy, continued from the converged state (16 atoms, 192 k-points, 1,536-point k-mesh for the non-self-consistent bands, spin-polarised): 8.9 min on 8 vCPUs (Intel Xeon).", "Together these used 80 vCPU-minutes."]}}